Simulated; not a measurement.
{"formula": "K6Si2O7", "space_group": "P2_1/c", "property": "spin–orbit splittings at the band edges", "method": {"name": "r²SCAN with spin–orbit coupling", "program": "dft", "known_error": "In our tests on 11 semiconductors with no atom heavier than tellurium, r²SCAN's split-off energies were typically 5% under the measured ones (in Carrier and Wei, arXiv:cond-mat/0403409), while its gaps are usually too narrow, and its spin splittings have had only one test against measurement (Sakano et al., arXiv:1205.3005)."}, "notes": ["The bands, and so the gap, were made self-consistent with spin–orbit coupling, with no atom moved.", "The crystal has an inversion, which with time reversal keeps every level twofold, so no band's spins are split.", "The remaining notes are on the crystal's structure and ground state.", "The gap in r²SCAN is typically 20 to 30% too narrow, by our tests."], "structure": {"cell": {"a": 6.436, "b": 8.87, "c": 10.855, "beta": 124.88}, "sites": [["K", "4e", 0.1028, 0.2179, 0.2224], ["K", "4e", 0.2931, 0.5262, 0.0454], ["K", "4e", 0.4708, 0.149, 0.0857], ["Si", "4e", 0.174, 0.636, 0.6263], ["O", "2a", 0, 0, 0], ["O", "4e", 0.0054, 0.2147, 0.4346], ["O", "4e", 0.2391, 0.5818, 0.7878], ["O", "4e", 0.4279, 0.6589, 0.6287]], "relaxed_in": "r²SCAN", "starting_structure": "a measured one from the Crystallography Open Database"}, "values": {"r²SCAN_gap_without_the_coupling_eV": 4.26, "r²SCAN_gap_with_the_coupling_eV": 4.26, "valence_top_at": "Γ", "conduction_bottom_at": "Γ", "valence_spin_splitting_meV": 0, "valence_spin_splitting_coefficient_α_eV_Å": 0, "conduction_spin_splitting_meV": 0, "conduction_spin_splitting_coefficient_α_eV_Å": 0}, "ground_state": {"method": "r²SCAN", "program": "dft", "energy_above_hull_meV_per_atom": 0, "magnetic_order": "none"}, "notes_on_the_results": {"notes": ["Without the coupling, neither edge is a threefold level that lies clear of the other bands, so no split-off energy is given."]}, "run_times": {"this_property": ["r²SCAN+SOC single point with band energies (30 atoms, 24 k-points, with a search for the band edges over many further k-points): 48 s on 16 vCPUs (AMD EPYC)."]}}